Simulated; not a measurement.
{"formula": "Sr6BiAl(BO3)6", "space_group": "R-3", "property": "band gap", "method": {"name": "HSE06, without phonons or spin–orbit coupling, but for the values that name the coupling", "program": "dft", "known_error": "In our tests on 56 compounds of Tl, Pb or Bi, HSE06 without spin–orbit coupling missed the measured gap by 0.5 eV on average, and was usually too wide."}, "notes": ["HSE06's band edges were sought on its k-mesh, at points where the ground state's bands lie at or near their edges, and where its own levels pointed to a narrower gap. So a place that symmetry doesn't fix is usually taken from those bands, and is only rough.", "The change that spin–orbit coupling makes to the gap is from HSE06 made self-consistent with it.", "In our tests on 16 gaps under 4 eV, HSE06 with the coupling was 0.2 eV narrower than measured on average, and it can be 1 eV narrower in an ionic crystal.", "Coordinates of k are in the reciprocal axes of the conventional cell."], "structure": {"cell": {"a": 12.234, "c": 9.146}, "sites": [["Sr", "18f", 0.0419, 0.472, 0.3039], ["Bi", "3a", 0, 0, 0], ["Al", "3b", 0, 0, 0.5], ["B", "18f", 0.0572, 0.1914, 0.2471], ["O", "18f", 0.0073, 0.2619, 0.1965], ["O", "18f", 0.0322, 0.866, 0.1572], ["O", "18f", 0.0386, 0.1485, 0.3896]], "relaxed_in": "r²SCAN", "starting_structure": "a calculated one from the Materials Cloud three-dimensional crystals database, as copied in the data set Massive Atomic Diversity"}, "values": {"band_gap_eV": 5.56, "gap_type": "indirect, but nearly direct", "valence_top_at": "near k = (0, 1, 0.05)", "conduction_bottom_at": "zone-boundary point k = (0.5, 0, 0.5)", "least_direct_gap_eV": 5.59, "least_direct_gap_at": "zone-boundary point k = (0.5, 0.5, 0)", "band_gap_with_spin_orbit_eV": 4.48, "gap_type_with_spin_orbit": "indirect", "least_direct_gap_with_spin_orbit_eV": 4.55}, "ground_state": {"method": "r²SCAN", "program": "dft", "energy_above_hull_meV_per_atom": 0, "band_gap_eV": 4.77, "band_gap_with_spin_orbit_eV": 3.72, "magnetic_order": "none"}, "run_times": {"this_property": ["HSE06 single point with band energies, 2 runs (32 atoms, 3×3×3 k-mesh): 41 s (bands at 5 k-points) and 43 s (bands at 3 k-points) on 16 vCPUs (AMD EPYC).", "HSE06+SOC single point with band energies (32 atoms, 3×3×3 k-mesh, bands at 5 k-points): 7.0 min on 16 vCPUs (AMD EPYC).", "Together these used 2.2 vCPU-hours."]}}